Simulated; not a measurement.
{"formula": "Ba2ZnSb2", "space_group": "Ibam", "property": "point defect", "of": {"defect": "V on Zn's site"}, "method": {"name": "r²SCAN+rVV10 supercell at one k-point, searched from several starting structures in PBEsol, corrected for its size, and set against HSE06's band edges", "program": "VASP 6.6.1, with our DFT code for the band edges and the permittivity, and pydefect 0.10.1 for the correction", "known_error": "Twenty-nine levels of Ti to Cu, nearly all in tetrahedral semiconductors, were 0.2 eV from measured ones on average, but both in gaps of over 3.5 eV were 0.8 too high; formation energies were 0.5 eV off for Schottky and Frenkel pairs, nearly all in halides, and a like calculation of neutral oxygen vacancies was 0.8 eV off."}, "notes": ["Charges from +3 to −3 were calculated, in a supercell of 50 atoms whose images lie 13.1 Å apart. There, at one mean-value k-point, away from Γ, VASP relaxed 34 defect structures with PBEsol, and then, with r²SCAN+rVV10, the best at each charge that the defect held. A relaxation stops, often at its first step in the second functional, once it is predicted to gain under 4 meV more in the first or 8 meV in the second, and that gain is counted. One that runs out of steps may have up to 50 meV left. The size correction (after Kumagai and Oba) uses a static permittivity of 16 to 23 by axis.", "Where V has a partly filled d or f shell, its levels are less sure, since r²SCAN misplaces such a shell.", "Only the nearest neighbours are listed, so longer bonds may be left out.", "The remaining notes are on the crystal's structure and ground state.", "Without spin–orbit coupling, a narrow gap in r²SCAN+rVV10 of a compound of Sb, Te, Hg or Tl can be too wide as well as too narrow.", "With spin–orbit coupling a gap in r²SCAN+rVV10 is usually too narrow, so it needn't be nearer the real one than the gap without."], "caution": "Some of these results are doubtful; see the notes after them.", "values": {"host_band_gap_eV": 0.8, "stable_charges": [1, 0], "transition_levels": [{"charges": "+1/0", "above_valence_band_eV": 0.49, "below_conduction_band_eV": 0.31}], "formation_energy_with_fermi_level_at_valence_band_top_eV": {"+3": 1.02, "+2": 0.49, "+1": 0.36, "0": 0.85, "-1": 1.76, "-2": 2.97}, "formation_energy_with_fermi_level_in_mid_gap_eV": 0.76, "growth_for_these_energies": {"favours_the_defect": "most", "chemical_potentials_from_elements_at_0_K_eV": {"V": -0.27, "Zn": -0.48}, "in_equilibrium_with": ["solid Ba₅Sb₄ from the Materials Project", "solid Ba₃Sb₄ (structure by analogy)", "solid V₃Sb from the Materials Project"]}, "unpaired_electrons": {"+1": 2, "0": 3}, "capture_of_a_carrier": {"charge_before": 0, "captures": "hole", "zero_phonon_line_eV": 0.49, "relaxation_energy_eV": 0.19, "mean_phonon_energy_meV": 14, "huang_rhys_factor": 13.4, "classical_barrier_to_nonradiative_capture_eV": 0.12, "emission_peak_if_radiative_eV": 0.3, "emission_width_at_300_K_eV": 0.24}}, "structure": {"cell": {"a": 7.197, "b": 14.161, "c": 6.966}, "sites": [["Ba", "8j", 0.2038, 0.3632, 0], ["Zn", "4a", 0, 0, 0.25], ["Sb", "8j", 0.2054, 0.1104, 0]], "relaxed_in": "r²SCAN+rVV10", "starting_structure": "a measured one from the Crystallography Open Database"}, "ground_state": {"method": "r²SCAN+rVV10", "program": "our DFT code", "energy_above_hull_meV_per_atom": 0, "magnetic_order": "none"}, "notes_on_the_results": {"notes": ["Aligned by the mean electrostatic potential, HSE06's valence-band top lies 0.15 eV below r²SCAN+rVV10's, and its conduction-band bottom 0.16 eV above r²SCAN+rVV10's, whose gap is 0.48 eV with the supercell's settings. These values leave out spin–orbit coupling, which narrows the ground state's gap by 0.20 eV. Unless it is said below, a deep level stays put while those edges move, so its depth changes by that edge's shift.", "No negative state was found to be stable in the gap (though the crossing (0/−1) lies only 0.11 eV inside the conduction band).", "At a charge of +1, with two unpaired electrons and 87% of the atoms' spin on one V, it has 4 Sb at 2.74 Å and 4 Ba at 3.52 Å, where Zn had 4 Sb at 2.77 Å and 4 Ba at 3.37 Å. At a charge of 0, with three unpaired electrons and 91% of the atoms' spin on one V, it has 4 Sb at 2.79 to 2.83 Å, 1 Zn at 3.38 Å and 4 Ba at 3.45 to 3.48 Å, where Zn had 4 Sb at 2.77 Å, 4 Ba at 3.37 Å and 1 Zn at 3.48 Å.", "At a charge of 0 the defect can capture a hole from the valence-band top, which frees 0.49 eV. The atoms then move, by 2.6 amu^½ Å in mass-weighted distance, and give 0.19 eV to phonons, so the emission peaks at 0.30 eV. Of that relaxation, 0.06 eV is the correction for the cell's size, mostly for the ions' polarisation beyond it. The motion and its forces are only those within the cell. By the forces that set off that motion, the phonons' mean energy is 14 meV, and so the Huang–Rhys factor is 13. That makes the band 0.12 eV wide at half its height in the cold, and 0.24 eV at 300 K. The two states' parabolas cross 0.12 eV up, which is the classical barrier to capture without light. Any error in HSE06's gap passes into these energies. Stiff modes rule the phonons' mean energy, so the Huang–Rhys factor is a lower bound. This isn't the light of a transition within V's own d or f shells, which wasn't calculated. In our tests in GaN, this method's emission peaks were 0.15 to 0.9 eV too low.", "With the Fermi level at the valence-band top, the formation energy is 5.78 eV at a charge of −3. By these runs that charge is never stable, and in a larger cell the defect may not keep it."]}, "run_times": {"this_property": ["Our DFT code, r²SCAN single point, 2 runs (10 atoms): 12 s (32 k-points) and 15 s (128 k-points) on 4 vCPUs (AMD EPYC).", "Our DFT code, r²SCAN single point with band energies (10 atoms, 72 k-points, bands at 80 k-points): 10 s on 16 vCPUs (AMD EPYC).", "Our DFT code, r²SCAN single point with band energies, 2 runs (10 atoms): 9 s (48 k-points, bands at 4 k-points) and 18 s (72 k-points, bands at 22 k-points) on 4 vCPUs.", "Our DFT code, HSE06 single point with band energies (10 atoms, 48 k-points, bands at 2 k-points): 3.6 min on 16 vCPUs (AMD EPYC).", "Our DFT code, r²SCAN DFPT Γ-point phonons, permittivity and Born charges with their ground state (10 atoms, 128 k-points, further k-points of its own for the field's response): 8.3 min on 4 vCPUs (Intel Xeon 6975P-C).", "pydefect, finite-size charge corrections, 39 runs: 2 to 5 s each on 4 vCPUs, summing to 93 s.", "Its runs, timed or not, include those on the perfect crystal, and any on an element, but not those behind its hull of competing phases."]}}